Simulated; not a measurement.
{"formula": "Zr4C2BiP", "space_group": "P-6m2", "property": "vacancy", "of": {"defect": "P vacancy", "charge": 0}, "method": {"name": "r²SCAN supercell, relaxed in a fixed cell", "program": "dft", "known_error": "In 25 pure metals the vacancy's energy was 0.3 eV from the measured one on average and up to 1.1 eV off; no alloy or metallic compound was checked, and of magnetic compounds only two oxides, whose O vacancies were 0.3 and 0.9 eV too high."}, "notes": ["It is in a supercell of 72 atoms that repeats every 10.4 Å.", "In the compound the chemical potential of P is at most its element's, and wherever it is lower, the vacancy costs less by as much.", "The values leave out spin–orbit coupling."], "structure": {"cell": {"a": 3.456, "c": 13.381}, "sites": [["Zr", "2g", 0, 0, 0.3674], ["Zr", "2h", "1/3", "2/3", 0.1819], ["C", "2i", "2/3", "1/3", 0.2709], ["Bi", "1a", 0, 0, 0], ["P", "1d", "1/3", "2/3", 0.5]], "relaxed_in": "r²SCAN", "starting_structure": "a calculated one from the Open Quantum Materials Database"}, "values": {"formation_energy_with_its_atom_put_in_its_element_eV": 2.84, "the_same_with_no_atom_moved_eV": 3.03, "element_as": "black P (space group Cmce; measured enthalpies usually start from red P or else from white P, which lies higher)", "change_of_net_moment_muB": 0.0}, "ground_state": {"method": "r²SCAN", "program": "dft", "energy_above_hull_meV_per_atom": 58, "magnetic_order": "none"}, "notes_on_the_results": {"notes": ["Relaxing moves the nearest atoms: 6 Zr by 0.06 Å outwards.", "A learned potential (PET-OMat) gave DFT its first guess, and found no other low minimum by pushing the atoms around this vacancy."]}, "run_times": {"this_property": ["The learned potential PET-OMat, relaxations of a supercell with a vacancy (71 atoms, 1 defect position): 29 s on 16 vCPUs (AMD EPYC).", "r²SCAN relaxation in a fixed cell, 2 runs (18 k-points): 28 s (72 atoms, 4 steps) and 29 s (71 atoms, 6 steps) on 16 vCPUs (AMD EPYC).", "r²SCAN single point, 4 runs (71 atoms): from 26 s (18 k-points) to 88 s (180 k-points) on 16 vCPUs (AMD EPYC), summing to 3.6 min.", "r²SCAN single point, 2 runs (8 atoms): 6 s (162 k-points) and 17 s (1,620 k-points) on 4 vCPUs (AMD EPYC).", "Together these used 82 vCPU-minutes.", "Its runs, timed or not, include those on the perfect crystal, but not any shared ones behind its element's energy."]}}